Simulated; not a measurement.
{"formula": "LaBiCu2O2S2", "space_group": "P4mm", "property": "point defect", "of": {"defect": "Pb on Bi's site"}, "method": {"name": "HSE06 supercell at one k-point, with the atoms held where r²SCAN left them after a search in PBEsol, and corrected for its size", "program": "VASP 6.6.1, with our DFT code for the band gap and the permittivities, and pydefect 0.10.1 for the correction"}, "notes": ["Charges from +1 to −1 were calculated, in a supercell of 64 atoms whose images lie 11.1 Å apart. There, at one mean-value k-point, away from Γ, VASP relaxed eight defect structures with PBEsol, and then, with r²SCAN, the best at each charge that the defect held. A relaxation stops, often at its first step in the second functional, once it is predicted to gain under 4 meV more in the first or 8 meV in the second, and that gain is counted. One that runs out of steps may have up to 50 meV left. The size correction (after Kumagai and Oba) uses a static permittivity of 22 to 44 by axis.", "Spin–orbit coupling is left out, and could move a level in the 6p shell of Pb by half an eV or more, though hardly one in its 6s shell.", "Only the nearest neighbours are listed, so longer bonds may be left out.", "A shallow level's depth isn't the hybrid's own, since the model takes its mass and permittivity from the study in r²SCAN.", "The remaining notes are on the crystal's structure and ground state.", "r²SCAN binds monovalent Cu in oxides too weakly against divalent Cu and the metal, by about 0.1 eV for each Cu atom in our test against measurement. So it makes Cu₂O unstable against CuO and Cu, though the real one is stable.", "The ground state's two gaps alone don't show whether spin–orbit coupling has inverted the bands.", "r²SCAN puts Cu's and Ag's filled d levels too high, so such a compound's gap is typically 0.6 to 1.1 eV too narrow, and can close.", "With spin–orbit coupling a gap in r²SCAN is usually too narrow, unless the bands are inverted, so it needn't be nearer the real one than the gap without."], "caution": "Some of these results are doubtful; see the notes after them.", "values": {"host_band_gap_eV": 1.42, "stable_charges": [0, -1], "transition_levels": [{"charges": "0/-1", "above_valence_band_eV": 0.02, "below_conduction_band_eV": 1.4, "kind": "shallow acceptor"}]}, "structure": {"cell": {"a": 3.924, "c": 8.579}, "sites": [["La", "1a", 0, 0, 0], ["Bi", "1b", 0.5, 0.5, 0.2965], ["Cu", "2c", 0.5, 0, 0.6567], ["O", "2c", 0.5, 0, 0.1614], ["S", "1a", 0, 0, 0.5071], ["S", "1b", 0.5, 0.5, 0.8286]], "relaxed_in": "r²SCAN", "starting_structure": "a calculated one from the Open Quantum Materials Database"}, "ground_state": {"method": "r²SCAN", "program": "our DFT code", "energy_above_hull_meV_per_atom": 2, "magnetic_order": "none"}, "notes_on_the_results": {"notes": ["VASP then ran HSE06 on two of the defect's structures and on the perfect cell, with the atoms held. Those are the states that were stable in r²SCAN or might become so, and the hybrid hasn't tested any other charge. The valence-band top is the perfect cell's highest level, moved by r²SCAN's step from its k-point to the true top, and the gap of 1.4 eV is HSE06's by our DFT code. These values leave out spin–orbit coupling, which narrows the ground state's gap by 0.22 eV.", "As the Fermi level rises through the gap, the defect's charge goes from 0 to −1. (0/−1) is shallow: no deeper state of its hole was found, and a hydrogen-like model with a calculated band mass of 2.1 free-electron masses binds it by roughly 0.023 eV. No positive state was found to be stable in the gap.", "Counting from the valence-band top, the study from r²SCAN's energies, in the same gap, has (0/−1) shallow, about 0.023 eV from the valence-band top by a hydrogen-like model.", "At a charge of −1, it has 4 O at 2.46 Å and 4 S at 3.26 Å, where Bi had 4 O at 2.28 Å and 4 S at 3.31 Å.", "In HSE06 some of the charge is in a band at a charge of 0, so that state is left out.", "These further numbers aren't settled. A state at a charge of 0 isn't counted, since some of the charge is in a band. If it is counted, then by HSE06's own states, at 0 and −1, (0/−1) lies 0.17 eV above the valence-band top. The energy of so spread a hole depends on the cell. At its one k-point, the perfect crystal's highest filled level lies 0.06 eV below the valence-band top, and the hole gains up to 0.12 eV by exchange with itself."], "on_the_method": {"known_error": "Only two deep acceptors' levels were checked, which were 0.06 and 0.13 eV deeper than measured."}}, "run_times": {"this_property": ["Our DFT code, r²SCAN single point, 2 runs (8 atoms): 11 s (64 k-points) and 16 s (294 k-points) on 4 vCPUs (Intel Xeon).", "Our DFT code, HSE06 single point (8 atoms, 128 k-points): 41 s on 16 vCPUs (Intel Xeon).", "Our DFT code, r²SCAN single point with band energies (8 atoms, 128 k-points, bands at 4 k-points): 11 s on 4 vCPUs (Intel Xeon).", "Our DFT code, r²SCAN DFPT Γ-point phonons, permittivity and Born charges with their ground state (8 atoms, 294 k-points, further k-points of its own for the field's response): 53 s on 16 vCPUs (AMD EPYC).", "pydefect, finite-size charge corrections, 8 runs: 2 to 3 s each on 4 vCPUs, summing to 20 s.", "Its runs, timed or not, include those on the perfect crystal, and the semilocal search for the defect's structures."]}}